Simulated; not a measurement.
{"formula": "Ag2MgMn2O6", "space_group": "R-3", "property": "relaxed structure and formation energy", "method": {"name": "r²SCAN+U (U = 1.7 eV on Mn)", "program": "dft", "known_error": "On oxides and halides with a U in our tests, it missed measured formation enthalpies by 0.03 eV per atom and volumes by 1% on average. Its competing phases and elements may have used any of our builds. Put on one zero, their energies agreed within 0.13 meV per atom in nine of ten, but about one magnetic run in fifty ended in another state."}, "notes": ["A learned potential took the relaxation's first steps, and DFT finished it. No distortion of lower symmetry was looked for, except any that an order of spins or orbitals brings, so the crystal may be unstable against one.", "The hull is built from a list of measured and predicted phases of these elements, in the same method. Most of those were relaxed by a learned potential and then loosely by DFT, which in a few left the potential's cell as it was.", "The energies of the metals with a U, and of O₂, F₂ and Cl₂, each have a shift that is fitted to measured formation enthalpies.", "The formation energy is relative to fcc Ag, hcp Mg, Mn's fitted energy and O₂'s fitted energy.", "The relaxed crystal is itself among the listed phases, one from the Materials Project.", "In our tests on oxides, the gap in r²SCAN with a U missed measured ones by 0.5 eV on average, and was about as often too wide as too narrow.", "r²SCAN+U can choose the wrong magnetic order, or give one to a crystal that really has none."], "caution": "Some of these results are doubtful; see the notes after them.", "values": {"formation_energy_eV_per_atom": -1.615, "energy_above_hull_meV_per_atom": 42, "band_gap_eV": 1.56, "gap_is_direct": false, "least_direct_gap_eV": 1.61, "density_g_per_cm3": 5.85, "volume_Å3_per_atom": 11.51, "magnetic_order": "ferromagnetic", "kind_of_order_is_decided_in_this_method": false, "net_moment_μB_per_formula_unit": 6.0, "dimensions_of_bonding": 3, "is_polar": false, "nearest_neighbours_Å": {"Mn–O": 1.91, "Mg–O": 2.04, "Ag–O": 2.5}, "neighbours": {"Ag": "6 O (3 at 2.50 and 3 at 2.56 Å), 1 Mg at 2.87 Å and 3 Ag at 2.90 Å", "Mg": "6 O at 2.04 Å [MgO₆ octahedron, angles 83 to 97°]", "Mn": "6 O (3 at 1.91 and 3 at 1.93 Å) [MnO₆ octahedron, angles 82 to 97°]", "O": "2 Mn at 1.91 and 1.93 Å, 1 Mg at 2.04 Å and 2 Ag at 2.50 and 2.56 Å"}, "shortest_distances_of_other_pairs_Å": {"Mg–Mn": 2.9, "Mn–Mn": 2.9, "Ag–Mn": 3.0}, "lowest_mixture_of_other_formulas": [{"formula": "Ag4Mn3O8", "space_group": "R32", "share_of_atoms": 0.455, "formation_energy_eV_per_atom": -1.216, "structure_is_from": "the Materials Project"}, {"formula": "MgMnO3", "space_group": "R-3", "share_of_atoms": 0.455, "formation_energy_eV_per_atom": -2.39, "structure_is_from": "the Materials Project"}, {"formula": "Ag2O", "space_group": "Pn-3m", "share_of_atoms": 0.091, "formation_energy_eV_per_atom": -0.197, "structure_is_from": "the Materials Project"}], "energy_above_that_mixture_meV_per_atom": 42}, "structure": {"cell": {"a": 5.018, "c": 17.422}, "sites": [["Ag", "6c", 0, 0, 0.1646], ["Mg", "3a", 0, 0, 0], ["Mn", "6c", 0, 0, 0.3368], ["O", "18f", 0.0059, 0.3561, 0.9416]], "relaxed_in": "r²SCAN+U (U = 1.7 eV on Mn)", "before_relaxation": {"source": "a calculated one from the Materials Project", "space_group": "R-3", "cell": {"a": 5.122, "c": 17.551}, "sites": [["Ag", "6c", 0, 0, 0.1653], ["Mg", "3a", 0, 0, 0], ["Mn", "6c", 0, 0, 0.3371], ["O", "18f", 0.0066, 0.355, 0.9412]]}}, "notes_on_the_results": {"notes": ["In a separate calculation of its elastic constants at 0 K, a strain lowered the structure's energy, so it came out mechanically unstable. These values are for it undistorted.", "Through its 6 O, Ag shares faces with 1 Mg and 1 Mn, edges with 3 Ag, and corners with 3 Mg and 9 Mn. Through its 6 O, Mg shares faces with 2 Ag, edges with 6 Mn, and corners with 6 Ag. Through its 6 O, Mn shares a face with 1 Ag, edges with 3 Mg and 3 Mn, and corners with 9 Ag.", "Learned potentials relaxed some other structures of this formula and put them higher, and DFT didn't calculate them, so one may still be lower. Of those with another symmetry than this one, the nearest is in space group P1, and is estimated to lie about 155 meV per atom higher.", "The magnetic order is undecided, since the lowest states are too close to rank with confidence.", "The gap depends on the order: in r²SCAN+U and on the same k-points, another state, with opposed spins and no net moment, has a gap that is 0.15 eV wider.", "Occupations of the d shells' natural orbitals, out of 1 for each spin, with U = 1.7 eV on Mn: Mn, majority 0.99 × 3, 0.51 × 2 and minority 0.32 × 2, 0.12 × 2, 0.11.", "The band gap is indirect, from a point near k = (0.57, −0.11, 0.14) to a point near k = (0.24, 0.34, 0.89). Both edges of the gap belong to the majority spin. The least direct gap within one spin lies at a point near k = (0.3, 0.3, 0.75). Here k is in the reciprocal axes of the conventional cell."]}, "run_times": {"relaxation_and_ground_state": ["The learned potential PET-OMat, first guess at the structure, which DFT may not use (11 atoms): 10 s on 4 vCPUs (AMD EPYC).", "r²SCAN+U single point, 6 runs: from 8 s (11 atoms, 4×4×4 k-mesh, light settings) to 19 s (22 atoms, 32 k-points, spin-polarised, light settings) on 4 vCPUs (Intel Xeon), summing to 81 s.", "r²SCAN+U single point, 8 runs (spin-polarised): from 15 s (22 atoms, 32 k-points, light settings) to 22 s (22 atoms, 200 k-points) on 16 vCPUs (Intel Xeon), summing to 2.5 min.", "r²SCAN+U relaxation (11 atoms, 81 k-points, spin-polarised, 5 steps): 10 s on 16 vCPUs (Intel Xeon).", "r²SCAN+U single point with band energies, 3 runs (11 atoms, 400 k-points, spin-polarised): from 12 s (bands at 45 k-points) to 21 s (bands at 93 k-points) on 16 vCPUs (Intel Xeon), summing to 49 s.", "Together these used 63 vCPU-minutes."]}}